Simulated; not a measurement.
{"formula": "Nd6N3S4Br", "space_group": "Pnma", "property": "refractive index and optical absorption", "method": {"name": "r²SCAN by independent particles, moved to HSE06's gap, without excitons, local fields, phonons or spin–orbit coupling", "program": "our DFT code", "known_error": "We have no test with 4f electrons held in the core, and in our tests on 54 other crystals with direct gaps over 1.2 eV, it missed the refractive index measured below the gap by 3% on average."}, "notes": ["The 4f electrons of Nd are held in the core, so every transition from or to them is missing, and the real crystal can absorb light below these onsets.", "The onsets share the error of HSE06's gap. In our tests on six semiconductors with 4f electrons in the core, HSE06's gap was narrower than the measured one, mostly an edge of absorption, by 0.35 eV on average and by up to 0.6.", "The remaining notes are on the crystal's structure and ground state.", "Nd is calculated as trivalent, with its 4f electrons held in the core, so their moment and levels are left out. Its PAW file is pslibrary's, regenerated with an added f projector that was set by agreement with VASP.", "The gap in r²SCAN is typically 20 to 30% too narrow, by our tests."], "values": {"refractive_index_at_long_wavelengths": 2.48, "electronic_permittivity": 6.17, "refractive_index_at_589_nm": 2.65, "refractive_index_at_589_nm_by_polarisation": {"along a": 2.64, "along b": 2.62, "along c": 2.69}, "birefringence_at_long_wavelengths": 0.046, "birefringence_at_589_nm": 0.068, "abbe_number": null, "onset_of_direct_absorption_at_1_per_μm_eV": 2.51, "onset_above_band_gap_eV": 0.38, "onset_of_direct_absorption_at_10_per_μm_eV": 3.48, "direct_absorption_at_589_nm_per_μm": 0, "efficiency_of_an_ideal_solar_cell_0.5_μm_thick_by_direct_absorption_percent": 10.2}, "structure": {"cell": {"a": 11.513, "b": 4.023, "c": 27.334}, "sites": [["Nd", "4c", 0.0578, 0.25, 0.0781], ["Nd", "4c", 0.0616, 0.25, 0.8073], ["Nd", "4c", 0.0991, 0.25, 0.5354], ["Nd", "4c", 0.1247, 0.25, 0.2833], ["Nd", "4c", 0.2562, 0.25, 0.6709], ["Nd", "4c", 0.2519, 0.25, 0.9359], ["N", "4c", 0.3872, 0.25, 0.7377], ["N", "4c", 0.4015, 0.25, 0.986], ["N", "4c", 0.4389, 0.25, 0.6253], ["S", "4c", 0.2929, 0.25, 0.102], ["S", "4c", 0.3089, 0.25, 0.362], ["S", "4c", 0.3573, 0.25, 0.4941], ["S", "4c", 0.3641, 0.25, 0.2353], ["Br", "4c", 0.4614, 0.25, 0.8627]], "relaxed_in": "r²SCAN", "starting_structure": "a measured one from the Crystallography Open Database"}, "ground_state": {"method": "r²SCAN", "program": "our DFT code", "energy_above_hull_meV_per_atom": 0, "magnetic_order_without_4f_moments": "none"}, "notes_on_the_results": {"notes": ["Every transition is moved up by 0.55 eV, which makes the least direct gap 2.40 eV, as in HSE06. The band gap in HSE06 is 2.13 eV, and without phonons nothing is absorbed between the two.", "The transition across r²SCAN's least direct gap, at Γ, is weak: its Kane energy 2|p|²/m is 0.06 eV, as a mean over polarisations (0.19 along a, 0.00 along b and 0.00 along c). That is summed over the 2 transitions within about 0.03 eV of the lowest. The first transition at that point whose mean Kane energy is 1 eV or more lies 1.59 eV higher.", "Some polarisation reaches 1 per μm at 2.42 eV, and at 2.72 eV all of them do, a spread of 0.30 eV. By axis, it is first reached at 2.42 eV along a, 2.72 eV along b and 2.50 eV along c.", "Up to 9 eV, the mean ε₂, smoothed by 0.1 eV, has a peak of 8.6 at 7.6 eV.", "The mean index rises by 0.1863 from 656 to 486 nm, for an Abbe number of 8.9, which doesn't count, since the crystal absorbs at or near those wavelengths.", "Sunlight (AM1.5G) offers 11.9 mA/cm² above the band gap of 2.13 eV, of which a film 500 nm thick on a mirror, with no reflection at its front, absorbs 6.1 by direct transitions. With only the radiative loss of a perfect absorber with that gap, a film's efficiency would be 10.2%."]}, "run_times": {"this_property": ["Our DFT code, HSE06 single point with band energies (56 atoms, 6 k-points, bands at 6 k-points): 31 min on 32 vCPUs (Intel Xeon).", "Our DFT code, r²SCAN single point with independent-particle optics (56 atoms, 21 k-points, 578 bands, k·p interpolation between the k-points): 95 s on 16 vCPUs (AMD EPYC).", "Our DFT code, r²SCAN single point with independent-particle optics (56 atoms, 21 k-points, 1 k-point for the optics, 212 empty bands): 48 s on 16 vCPUs (AMD EPYC).", "Together these used 17 vCPU-hours."]}}